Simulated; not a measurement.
{"formula": "Y7RhBr12", "space_group": "R-3", "property": "spin–orbit splittings at the band edges", "method": {"name": "r²SCAN with spin–orbit coupling", "program": "dft", "known_error": "In our tests on 11 semiconductors with no atom heavier than tellurium, r²SCAN's split-off energies were typically 5% under the measured ones (in Carrier and Wei, arXiv:cond-mat/0403409), while its gaps are usually too narrow, and its spin splittings have had only one test against measurement (Sakano et al., arXiv:1205.3005)."}, "notes": ["The bands, and so the gap, were made self-consistent with spin–orbit coupling, with no atom moved.", "The crystal has an inversion, which with time reversal keeps every level twofold, so no band's spins are split.", "Coordinates of k are in the reciprocal axes of the conventional cell."], "caution": "The crystal's structure or ground state is in some doubt; see the notes after the results.", "values": {"r²SCAN_gap_without_the_coupling_eV": 0.18, "r²SCAN_gap_with_the_coupling_eV": 0.17, "valence_top_at": "Γ", "conduction_bottom_at": "near k = (0.04, 0, 0.42)", "valence_spin_splitting_meV": 0, "valence_spin_splitting_coefficient_α_eV_Å": 0, "conduction_spin_splitting_meV": 0, "conduction_spin_splitting_coefficient_α_eV_Å": 0}, "structure": {"cell": {"a": 14.562, "c": 10.051}, "sites": [["Y", "3a", 0, 0, 0], ["Y", "18f", 0.0452, 0.1672, 0.3504], ["Rh", "3b", 0, 0, 0.5], ["Br", "18f", 0.018, 0.5874, 0.1599], ["Br", "18f", 0.0494, 0.1797, 0.8438]], "relaxed_in": "r²SCAN+rVV10", "starting_structure": "a guess, made by putting other elements into another crystal's structure, and relaxing or resizing it with learned potentials"}, "ground_state": {"method": "r²SCAN+rVV10", "program": "dft", "energy_above_hull_meV_per_atom": 7, "magnetic_order": "none"}, "notes_on_the_results": {"notes": ["Without the coupling, neither edge is a threefold level that lies clear of the other bands, so no split-off energy is given.", "The remaining notes are on the crystal's structure and ground state.", "In r²SCAN+rVV10, a gap as narrow as this crystal's is often half the real one, or less."]}, "run_times": {"this_property": ["r²SCAN single point (20 atoms, 3×3×3 k-mesh): 16 s on 4 vCPUs (Intel Xeon).", "r²SCAN single point (20 atoms, 4×4×4 k-mesh): 10 s on 16 vCPUs (Intel Xeon).", "r²SCAN single point with band energies, 3 runs (20 atoms, 54 k-points): from 9 s (bands at 26 k-points) to 45 s (bands at 41 k-points) on 16 vCPUs, summing to 66 s.", "r²SCAN+SOC single point with band energies (20 atoms, 3×3×3 k-mesh, with a search for the band edges over many further k-points): 29 s on 16 vCPUs (AMD EPYC).", "Together these used 29 vCPU-minutes."]}}